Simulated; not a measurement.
{"formula": "SrRuO3", "space_group": "I4/mcm", "property": "dilute substitutional solute", "of": {"solute": "Mn"}, "method": {"name": "r²SCAN supercell, relaxed in a fixed cell and corrected for its strain", "program": "dft", "known_error": "In pure non-magnetic metals, plain r²SCAN missed 22 measured heats of solution by 0.13 eV on average and up to 0.5, 32 changes of volume by 0.6 Å³ and up to 3.8, with transition metals' the worst, and 18 bindings with a vacancy by 0.07 eV and up to 0.2, and all three heats at saturation were 0.3 to 0.7 eV too high; no compound was checked; no magnet was checked in this functional."}, "notes": ["One atom of Mn took the place of one of Ru or Sr or O in a ferromagnetic supercell of 60 atoms that repeats every 9.6 Å, and the atoms were relaxed in the fixed cell. Each of four unlike sites was calculated.", "An element's sites are numbered in the order in which the structure lists them.", "The remaining notes are on the crystal's structure and ground state.", "A real form can lie above another if it is made at high pressure or temperature. DFT can also misrank two forms, as r²SCAN puts rutile above anatase, and hcp Co above bcc.", "Without a U, r²SCAN can turn an insulating oxide or halide with moments into a metal.", "r²SCAN can give a metal moments that are too large, or that the real one lacks, and can choose the wrong order."], "caution": "The crystal's structure or ground state is in some doubt; see the notes after the results.", "structure": {"cell": {"a": 5.519, "c": 7.965}, "sites": [["Sr", "4b", 0, 0.5, 0.25], ["Ru", "4c", 0, 0, 0], ["O", "4a", 0, 0, 0.25], ["O", "8h", 0.2059, 0.7059, 0]], "relaxed_in": "r²SCAN", "starting_structure": "a calculated one from the Materials Project"}, "values": {"replaces": "Ru", "heat_of_solution_from_its_element_eV": -3.89, "chemical_potential_of_the_replaced_atom_for_that_heat_from_its_element_eV": -1.12, "heat_of_solution_at_saturation_eV": 0.14, "change_of_volume_Å3_per_solute_atom": -1.6, "solute_moment_μB": 3.1}, "ground_state": {"method": "r²SCAN", "program": "dft", "energy_above_hull_meV_per_atom": 6, "magnetic_order": "ferromagnetic"}, "notes_on_the_results": {"notes": ["Its heat of solution on Ru is −3.89 eV, counted from antiferromagnetic δ-Mn (space group Im-3m, lower in r²SCAN than its usual form), so dissolving it gives off heat. That is for the growth of the host that favours the solute most, with a chemical potential, counted from the element at 0 K, of −1.12 eV for Ru, in equilibrium with solid Sr₅Ru₄O₁₅ (structure by analogy). The heat would be −1.37 eV on Sr, 3.55 eV on O1 and 4.04 eV on O2, in the growth that favours each. So those differences needn't be site preferences. The Mn prefers the site of Ru to that of Sr by 2.51 eV where the host is grown poorest in Ru or Sr, and the site of Ru to that of Sr by 2.36 eV where it is poorest in O. At saturation the heat on Ru is 0.14 eV, with chemical potentials, counted from the elements at 0 K, of −2.91 eV for Mn and 0.00 eV for Ru, in equilibrium with solid SrMnO₃ from the Materials Project. The higher the heat at saturation, the less dissolves.", "With the Mn on Ru, relaxing moves the nearest atoms: 6 O by between 0.05 Å inwards and 0.08 Å outwards. The Mn stays on the site, and as nearest neighbours has 6 O at 1.93 to 2.07 Å. By the cell's stress and the host's bulk modulus, each atom of Mn would shrink the crystal by 1.6 Å³, or 13% of a mean atom's volume. The solute is set against the supercell relaxed without it, which lies 0.09 eV under the undistorted crystal. The Mn has a moment of 3.12 μB, along the host's. It changes the crystal's net moment by +2.91 μB.", "On Sr the Mn would change the volume by −7.8 Å³, has a moment of 4.18 μB against the host's, and has 12 O at 2.18 to 3.06 Å. On O1 it would change the volume by +14.9 Å³, ends 0.94 Å off the site, has a moment of 3.09 μB against the host's, and has 3 O at 1.96 to 2.20 Å and 2 Ru at 2.20 to 2.31 Å.", "With the Mn on O2, a check fails. One Sr lies 6.2 Å away, about as far as the supercell reaches, yet its bond to one O, which is 4.6 Å from the defect, goes from 3.03 to 2.75 Å. So the distortion may be that of the defect and its copies together, and a lone one's may differ. That bears only on a much dearer site's figure.", "No site between the atoms was calculated. Each cell was relaxed again after the Mn had been pushed 0.3 Å off its place, so that no symmetry could hold it. That gained no more than 0.02 eV. A lower form may still have been missed. Zero-point motion and the entropy of vibrations are left out.", "The remaining notes are on the crystal's structure and ground state.", "The crystal lies 6 meV per atom above another structure of this formula, one from the Materials Project in space group Pnma.", "The Ru ions lie on a symmetry axis and, by a rough count from the net moment, may have their d level partly filled, and no run started from a Jahn–Teller distortion that alternates from ion to ion. So r²SCAN could have missed a gap that needs such a distortion, or an order of the orbitals or charges.", "The ground state leaves out spin–orbit coupling, which is strong on Ru, and can change or remove the moments, and with them the order and any gap."]}, "run_times": {"this_property": ["Choice of a supercell: 2 s on 16 vCPUs (AMD EPYC).", "r²SCAN single point, 17 runs (spin-polarised): from 26 s (10 atoms, 1,296 k-points) to 13 min (60 atoms, 216 k-points) on 16 vCPUs, summing to 71 min.", "r²SCAN single point, 2 runs (60 atoms, 216 k-points, spin-polarised): 6.5 to 6.9 min each on 32 vCPUs (AMD EPYC).", "r²SCAN relaxation in a fixed cell, 12 runs (60 atoms, 3×3×3 k-mesh, spin-polarised): from 83 s (5 steps) to 6.3 min (13 steps) on 16 vCPUs, summing to 38 min.", "Together these used 36 vCPU-hours.", "Its runs, timed or not, include those on the perfect crystal, but not any shared ones behind its elements' energies and its competing phases."]}}